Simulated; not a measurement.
{"formula": "Na3P3O6N3H3·H2O", "space_group": "C2", "property": "Seebeck coefficient against doping and temperature", "of": {"carriers": "electrons"}, "method": {"name": "Boltzmann equation at a constant relaxation time, on HSE06's bands with spin–orbit coupling, as our own script fitted them to its levels and r²SCAN's", "program": "The DFT code and BoltzTraP2 26.3.1", "known_error": "In our only tests with gaps over 1 eV in r²SCAN, on three oxides and TiCoSb, whose gaps reach 2.2 eV, it fell short of all 14 measured coefficients, typically by a third."}, "notes": ["BoltzTraP2 interpolated the bands from 109 k-points that symmetry leaves distinct, and misses further points near the edges by about 1 meV.", "Each mass is that of one parabolic band with as many electrons and the same conductivity or Seebeck coefficient.", "The values without an axis are for grains of all orientations side by side. In so low a symmetry the axes are the conductivity's principal ones, which are found anew at each doping and temperature.", "While one sign of carrier conducts, the coefficient depends on how the relaxation time changes with energy, and not on its length. The second set of values has scattering in proportion to the density of states, which in doped crystals missed measurements by more, nearly always falling short, and sometimes had the wrong sign.", "The highest power factor is sought among the dopings of 10¹⁷ to 10²¹ per cm³ that give the coefficient the carriers' own sign, and leave the Fermi level within 0.5 eV of the gap.", "Doping only moves the Fermi level in the static crystal's bands, which is crude at 10²¹ per cm³. Phonon drag and polarons are left out, and whether the crystal can be so doped or so heated isn't calculated.", "The remaining notes are on the crystal's structure and ground state.", "The gap in r²SCAN is typically 20 to 30% too narrow, by our tests."], "caution": "Some of these results are doubtful; see the notes after them.", "values": {"net_doping_per_cm3": [1e+18, 1e+19, 1e+20, 1e+21], "seebeck_coefficient_microvolt_per_K": {"300 K": [-410, -219, -71, null], "600 K": [-500, -304, -129, null], "900 K": [-554, -357, -172, null]}, "seebeck_coefficient_with_scattering_by_density_of_states_microvolt_per_K": {"300 K": [-360, -175, -47, null], "600 K": [-452, -258, -92, null], "900 K": [-504, -308, -129, null]}, "seebeck_coefficient_by_axis_microvolt_per_K": {"best conducting": {"300 K": [-410, -219, -72, null], "600 K": [-501, -305, -130, null], "900 K": [-555, -358, -173, null]}, "second": {"300 K": [-410, -219, -71, null], "600 K": [-500, -304, -129, null], "900 K": [-554, -357, -172, null]}, "third": {"300 K": [-409, -218, -71, null], "600 K": [-500, -304, -129, null], "900 K": [-554, -357, -172, null]}}, "conductivity_over_relaxation_time_1e18_per_ohm_m_s": {"300 K": [0.053, 0.53, 5.1, null], "600 K": [0.052, 0.52, 5.0, null], "900 K": [0.05, 0.5, 4.9, null]}, "conductivity_over_relaxation_time_by_axis_1e18_per_ohm_m_s": {"best conducting": {"300 K": [0.055, 0.55, 5.3, null], "600 K": [0.054, 0.54, 5.2, null], "900 K": [0.053, 0.52, 5.1, null]}, "second": {"300 K": [0.053, 0.53, 5.1, null], "600 K": [0.051, 0.51, 5.0, null], "900 K": [0.05, 0.5, 4.9, null]}, "third": {"300 K": [0.051, 0.51, 4.9, null], "600 K": [0.05, 0.5, 4.8, null], "900 K": [0.049, 0.48, 4.7, null]}}, "fermi_level_above_the_conduction_band_bottom_eV": {"300 K": [-0.06, 0.01, 0.14, null], "600 K": [-0.17, -0.05, 0.13, null], "900 K": [-0.31, -0.12, 0.1, null]}, "conductivity_mass_in_electron_masses": {"300 K": [0.53, 0.53, 0.55, null], "600 K": [0.55, 0.55, 0.56, null], "900 K": [0.56, 0.56, 0.57, null]}, "seebeck_mass_in_electron_masses": {"300 K": [0.52, 0.52, 0.53, null], "600 K": [0.53, 0.53, 0.53, null], "900 K": [0.53, 0.53, 0.54, null]}, "highest_power_factor_over_relaxation_time_1e10_W_per_m_K2_s": {"300 K": 3.0, "600 K": 8.4, "900 K": 15}, "doping_at_that_power_factor_per_cm3": {"300 K": 3e+19, "600 K": 1e+20, "900 K": 2e+20}, "seebeck_coefficient_at_that_power_factor_microvolt_per_K": {"300 K": -130, "600 K": -132, "900 K": -131}, "gap_of_these_bands_eV": 6.57}, "structure": {"cell": {"a": 9.814, "b": 12.214, "c": 7.627, "beta": 104.12}, "sites": [["Na", "2a", 0, 0, 0], ["Na", "2a", 0, 0.3001, 0], ["Na", "4c", 0.12, 0.1569, 0.3839], ["Na", "4c", 0.2244, 0.4468, 0.4306], ["P", "4c", 0.1386, 0.5338, 0.8076], ["P", "4c", 0.1451, 0.7758, 0.8291], ["P", "4c", 0.2293, 0.1463, 0.8431], ["O", "2b", 0, 0.3017, 0.5], ["O", "2b", 0, 0.9911, 0.5], ["O", "4c", 0.0186, 0.4523, 0.7657], ["O", "4c", 0.032, 0.8619, 0.792], ["O", "4c", 0.0787, 0.1488, 0.8541], ["O", "4c", 0.224, 0.2937, 0.2368], ["O", "4c", 0.2355, 0.6353, 0.3368], ["O", "4c", 0.2363, 0.0143, 0.2687], ["N", "4c", 0.0708, 0.6575, 0.7418], ["N", "4c", 0.192, 0.7593, 0.0551], ["N", "4c", 0.1916, 0.5385, 0.0345], ["H", "4c", 0.0101, 0.9427, 0.6059], ["H", "4c", 0.0226, 0.3506, 0.6052], ["H", "4c", 0.0368, 0.6585, 0.2972], ["H", "4c", 0.1246, 0.7958, 0.1207], ["H", "4c", 0.1168, 0.507, 0.0929]], "relaxed_in": "r²SCAN", "starting_structure": "a measured one from the Crystallography Open Database"}, "ground_state": {"method": "r²SCAN", "program": "dft", "energy_above_hull_meV_per_atom": 27, "magnetic_order": "none"}, "notes_on_the_results": {"notes": ["The bands are r²SCAN's, corrected by a fit to HSE06's own levels at 36 k-points. Near the edges the fit misses a point that is left out of it by about 1 meV, on average.", "The bands have a gap of 6.57 eV, against a gap of 5.51 eV in r²SCAN with spin–orbit coupling.", "Within 0.3 eV of their bottom, the conduction bands have minima at Γ (one valley).", "A null Seebeck coefficient at one doping is where the Fermi level would lie over 0.5 eV beyond the gap, which wasn't calculated."]}, "run_times": {"this_property": ["r²SCAN+SOC single point with band energies, 6 runs (42 atoms, 3×3×3 k-mesh): from 16 s (bands at 6 k-points) to 3.2 min (bands at 35 k-points) on 16 vCPUs, summing to 12 min.", "Gaussian-process model of a hybrid's correction to the bands, 3 runs: 2 s each on 4 vCPUs (AMD EPYC), summing to 6 s.", "HSE06+SOC single point with band energies, 5 runs (42 atoms, 12 k-points, bands at 6 k-points, light settings): 3.6 to 6.0 min each on 32 vCPUs (Intel Xeon), summing to 25 min.", "BoltzTraP2, band interpolation and Boltzmann transport (42 atoms, 22 bands, 109 irreducible k-points): 7 s on 4 vCPUs (AMD EPYC).", "BoltzTraP2, band interpolation and search for valleys (42 atoms, 22 bands, 109 irreducible k-points): 3 s on 4 vCPUs (AMD EPYC).", "Together these used 16 vCPU-hours."]}}